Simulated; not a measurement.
{"formula": "Eu2GdOsO6", "space_group": "R-3", "property": "relaxed structure and formation energy", "method": {"name": "r²SCAN", "program": "dft", "known_error": "On oxides and halides in our tests, it missed measured formation enthalpies by 0.07 eV per atom and volumes by 1% on average. Its competing phases and elements may have used any of our builds. Put on one zero, their energies agreed within 0.13 meV per atom in nine of ten, but about one magnetic run in fifty ended in another state."}, "notes": ["A learned potential took the relaxation's first steps, and DFT finished it. No distortion of lower symmetry was looked for, except any that an order of spins or orbitals brings, so the crystal may be unstable against one.", "The values with spin–orbit coupling rest on a further run, with no atom moved and the spins started along c. All the others leave it out.", "The hull is built from a list of measured and predicted phases of these elements, in the same method. Most of those were relaxed by a learned potential and then loosely by DFT, which in a few left the potential's cell as it was.", "In our tests the cohesive energies of 22 transition metals missed by 0.4 eV per atom on average, and a compound carries its elements' errors in proportion.", "Through its 9 O, Eu shares faces with 1 Gd and 1 Os, edges with 6 Eu, 3 Gd and 3 Os, and corners with 6 Eu. Through its 6 O, Gd shares faces with 2 Eu, edges with 6 Eu, and corners with 6 Os. Through its 6 O, Os shares faces with 2 Eu, edges with 6 Eu, and corners with 6 Gd.", "Our list of phases has no other structure of this formula, so none was compared.", "r²SCAN can make the volume of a compound of divalent Eu 5% too small.", "The magnetic orders were compared without spin–orbit coupling, which is strong on Os, and can change which is lowest.", "r²SCAN can choose the wrong magnetic order, or give one to a crystal that really has none."], "caution": "Some of these results are doubtful; see the notes after them.", "values": {"formation_energy_eV_per_atom": -2.722, "energy_above_hull_meV_per_atom": 79, "cohesive_energy_eV_per_atom": 6.08, "band_gap_eV": 0.06, "gap_is_direct": false, "least_direct_gap_eV": 0.08, "density_g_per_cm3": 8.98, "volume_Å3_per_atom": 13.81, "magnetic_order": "ferrimagnetic", "kind_of_order_is_decided_in_this_method": true, "net_moment_μB_per_formula_unit": 18.0, "formation_energy_with_spin_orbit_eV_per_atom": -2.727, "band_gap_with_spin_orbit_eV": 0.0, "dimensions_of_bonding": 3, "is_polar": false, "nearest_neighbours_Å": {"Os–O": 2.0, "Gd–O": 2.26, "Eu–O": 2.42}, "neighbours": {"Eu": "9 O (3 at 2.42, 3 at 2.62 and 3 at 3.18 Å) and 1 Os at 3.15 Å [3 more O at 3.54 Å]", "Gd": "6 O at 2.26 Å [GdO₆ octahedron, angles 83 to 97°]", "Os": "6 O at 2.00 Å [OsO₆ octahedron]", "O": "1 Os at 2.00 Å, 1 Gd at 2.26 Å and 3 Eu (1 at 2.42, 1 at 2.62 and 1 at 3.18 Å)"}, "shortest_distances_of_other_pairs_Å": {"Eu–Gd": 3.54, "Eu–Eu": 3.85}, "lowest_mixture_of_other_formulas": [{"formula": "Eu3OsO7", "space_group": "Cmcm", "share_of_atoms": 0.66, "formation_energy_eV_per_atom": -2.597, "structure_is_from": "the Materials Project"}, {"formula": "Gd2O3", "space_group": "Ia-3", "share_of_atoms": 0.22, "formation_energy_eV_per_atom": -3.722, "structure_is_from": "the Materials Project"}, {"formula": "Eu5Gd3O12", "space_group": "P1", "share_of_atoms": 0.08, "formation_energy_eV_per_atom": -3.357, "structure_is_by_analogy": true}, {"formula": "Os", "share_of_atoms": 0.04}], "energy_above_that_mixture_meV_per_atom": 79}, "structure": {"cell": {"a": 5.931, "c": 13.604}, "sites": [["Eu", "6c", 0, 0, 0.2684], ["Gd", "3a", 0, 0, 0], ["Os", "3b", 0, 0, 0.5], ["O", "18f", 0.0309, 0.4209, 0.2491]], "relaxed_in": "r²SCAN", "before_relaxation": {"source": "a calculated one from the Open Quantum Materials Database", "space_group": "P-1", "cell": {"a": 5.604, "b": 5.708, "c": 5.766, "alpha": 90.53, "beta": 118.76, "gamma": 119.35}, "sites": [["Eu", "2i", 0.4891, 0.2547, 0.7235], ["Gd", "1a", 0, 0, 0], ["Os", "1g", 0, 0.5, 0.5], ["O", "2i", 0.0265, 0.8088, 0.3399], ["O", "2i", 0.0938, 0.7178, 0.8357], ["O", "2i", 0.4728, 0.67, 0.6799]]}}, "notes_on_the_results": {"notes": ["The crystal's relaxation began in space group P-1 with 10 atoms in the primitive cell, and ended within 0.03 Å of the higher symmetry of space group R-3.", "The formation energy is relative to distorted bcc Eu (antiferromagnetic in r²SCAN), ferromagnetic hcp Gd, hcp Os and O₂ molecules.", "The Os ions lie on a symmetry axis and, by a rough count from the net moment, may have their d level partly filled, and no run started from a Jahn–Teller distortion that alternates from ion to ion. So r²SCAN could have missed a gap that needs such a distortion, or an order of the orbitals or charges.", "The band gap is indirect, from a point near k = (0, 0, 0.83) to the zone-boundary point k = (0, 0.5, 1). Both edges of the gap belong to the majority spin. The least direct gap within one spin lies at Γ. r²SCAN puts europium's filled 4f states too high, so the real gap may be much wider than r²SCAN's. Here k is in the reciprocal axes of the conventional cell.", "With spin–orbit coupling it has no gap, as the valence and conduction bands, of both spins together, touch."]}, "run_times": {"relaxation_and_ground_state": ["The learned potential PET-OMat, first guess at the structure, which DFT may not use (10 atoms): 10 s on 4 vCPUs (AMD EPYC).", "r²SCAN single point, 5 runs (10 atoms, spin-polarised): from 16 s (6×6×6 k-mesh, light settings) to 24 s (4×4×4 k-mesh) on 4 vCPUs (Intel Xeon), summing to 93 s.", "r²SCAN single point, 19 runs (spin-polarised): from 7 s (20 atoms, 108 k-points, light settings) to 36 s (10 atoms, 6×6×6 k-mesh, light settings) on 16 vCPUs, summing to 6.3 min.", "r²SCAN relaxation, 4 runs (10 atoms, spin-polarised): from 22 s (7×7×7 k-mesh, 7 steps) to 46 s (9×9×9 k-mesh, 2 steps) on 16 vCPUs, summing to 2.4 min.", "r²SCAN single point with band energies, 2 runs (10 atoms, 676 k-points, spin-polarised): 12 s (bands at 17 k-points) and 16 s (bands at 297 k-points) on 16 vCPUs.", "r²SCAN single point with band energies (10 atoms, 6×6×6 k-mesh, bands at 15 k-points, spin-polarised): 16 s on 4 vCPUs (Intel Xeon).", "r²SCAN+SOC single point with band energies (10 atoms, 6×6×6 k-mesh, bands at 15 k-points): 14 s on 16 vCPUs (AMD EPYC).", "Together these used 2.6 vCPU-hours."]}}